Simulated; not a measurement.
{"formula": "Tl5I6", "space_group": "C2/m", "property": "Bader charges", "method": {"name": "r²SCAN+rVV10, with Bader's analysis of the density", "program": "our DFT code", "known_error": "In our tests on over 100 crystals, our DFT code's and VASP's mean charges of an element differed by 0.01 e in the median, and by about 0.3 e at most, in perchlorates, where our DFT code's match a calculation with all the electrons."}, "notes": ["A Bader charge is not an oxidation state: in a salt it's usually smaller, and in an alloy it also counts how the atoms share the space.", "Our own script averages the atoms' charges, and gives any maximum of the density on a bond between two like atoms of a non-metal or metalloid to those atoms.", "Electrons between the atoms, as in an electride, count as an atom's unless the density has a maximum there.", "The values leave out spin–orbit coupling."], "structure": {"cell": {"a": 8.296, "b": 14.323, "c": 8.188, "beta": 108.9}, "sites": [["Tl", "2a", 0, 0, 0], ["Tl", "4g", 0, 0.3369, 0], ["Tl", "4h", 0, 0.1654, 0.5], ["I", "4i", 0.2549, 0, 0.7377], ["I", "8j", 0.2532, 0.1663, 0.2542]], "relaxed_in": "r²SCAN+rVV10", "starting_structure": "a calculated one from the Alexandria database"}, "values": {"mean_charges_e": {"Tl": 0.6, "I": -0.5}, "mean_basin_volumes_Å3": {"Tl": 31.5, "I": 49.7}}, "ground_state": {"method": "r²SCAN+rVV10", "program": "our DFT code", "energy_above_hull_meV_per_atom": 59, "magnetic_order": "none"}, "run_times": {"this_property": ["Our DFT code, r²SCAN+rVV10 single point with Bader charges (11 atoms, 192 k-points): 15 s on 16 vCPUs (AMD EPYC)."]}}